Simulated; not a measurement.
{"film": "amorphous In–Nb oxide (In:Nb = 5:1)", "defect": "an oxygen vacancy", "series": "Oxygen vacancies in amorphous In–Nb oxide (In:Nb = 5:1), from site to site", "method": "Plane-wave PAW DFT in our DFT code, at the one k-point (¼, ¼, ¼) and at the film's own fixed lattice. r²SCAN found the structures, with the middle of a smooth cutoff at 330 eV in the searches and then at 540 eV. HSE06, DD-PBE0 and HISS are single points at those structures, at 510 eV. DD-PBE0 has 1/ε∞ = 0.242 of exact exchange, by the film's calculated ε∞, and HISS is a double range-separated hybrid. An even number of electrons was relaxed without spin, and then tested for a lower magnetic state in r²SCAN, but in the hybrids' single points only at saddles with a narrow gap, and where Nb has about a fifth or more of r²SCAN's highest filled level. \"HSE06, relaxed\" is no single point, but has each structure converged again in HSE06. At each charge DFT relaxed starting structures about the site, and for a full shell that stayed there a learned potential proposed more. The lowest form at the site was taken, which needn't be the lowest in the cell. Where hops were searched, it then settled, step by step, into any lower minimum that it reaches with its electrons kept, either over less than 0.2 eV or, if that minimum is no hop away, by a way no higher than its lowest hop. Values are for the settled form unless they say otherwise. No search was made for single electrons on one or two Nb ions, which r²SCAN may not hold. A vacancy lies at that O site of the perfect film which is left over when all O are matched to those by the least movement, so it can move while trapped electrons stay on some of the same metals. An ionised one often settles at another site, and its main level then includes that move. Annealing, which wasn't done, would let an ionised one find lower sites and the glass close up further about it, and so raise its levels. Where no other start held two electrons, some moved metals or an O by 1 to 3 Å to make room for them, and how fast such a form arises is unknown. A formation energy has the Fermi level at the conduction edge, counts O from ½O₂ and H from ½H₂ at rest, and has Kumagai and Oba's correction for a charge's images. A level (q/q′) is the Fermi level at which those charges tie. Levels are counted from the same method's conduction edge in the perfect cell, with its atoms at rest, so a negative one is in the gap and a positive one in the band. That edge is at Γ, from a 2×2×2 mesh. Electrons that spread over more than a quarter of the atoms are the band's, and give no value. Atoms' shares and charges, lengths and harmonic wavenumbers are r²SCAN's. A free energy adds the ideal gas and three modes for each atom that comes or goes, and no other change in the film's vibrations or edges. To see whether the glass itself had relaxed, each full shell's form was undone, with any missing O put back in the best of up to 25 holes. A form one hop away wasn't, and may include such a gain. It's the end of one of the lowest few hops, and others may end lower. A metal counts as bonded to O and to H within 2.65 and 2.45 Å for In and 2.65 and 2.35 Å for Nb. A bond to O is broken or made if it passes that by 0.15 Å on both sides. Coordinates are in Å from the O, the vacant site, the H or the middle of two H.", "film's_making": "The film is modelled by 6 cubic and periodic cells of 160 atoms, with no surface and no hydrogen of their own. They're fully oxidised (In at +3, Nb at +5), so no cation dopes them, and they have no carriers. A learned potential cooled each from a melt, at 30 K/ps from 1,900 to 700 K, at no pressure. Its cations began mixed at random, and cells so small can't show whether they would separate. r²SCAN relaxed the cells to zero pressure, though a cube keeps a shear stress, mostly of 1 to 2 GPa, and aged them: it put a vacancy (neutral, and +2) or a proton at each O, or a hydride beside each metal atom, relaxed, undid that and relaxed again, and kept forms that were over 0.04 eV lower with no O–O or metal–metal bond. A wider search can still find lower ones. A sputtered or ALD film isn't made so, and its structure may differ.", "known_errors": "A random sample of defects was repeated, across some tens of amorphous oxides of In or Sn with various other cations. At the same structures, 34 r²SCAN levels differed in VASP by 0.03 eV, and 70 formation energies by 0.05 (root mean squares; 2 and 4% of the gap). From each method's conduction edge, 136 levels lay on average 0.53 eV higher in r²SCAN than in the RPA with G₀W₀'s edge, and 0.38 higher in HSE06 (20 and 14% of G₀W₀'s gap). DD-PBE0's and HISS's differed from the RPA's by 2 and 4% of it (root mean squares), though their gaps are 19 and 23% wider. None of those was a one-electron level, or that of a hydroxyl's own search. The following tests are of the same methods in amorphous In–Ga–Zn oxides, and not in this film. At 34 sites r²SCAN's search was repeated with twice the effort and another seed. Of their 60 forms, 49 kept their energy within 0.05 eV. Seven came out lower, by up to 0.4 eV (about 30% of r²SCAN's gap), and four higher, by up to 0.75. Forms in five compositions were relaxed again in cells eight times as large, in r²SCAN at the lower cutoff and with no new search. Some bare vacancies then gave their electrons to the band, and fell by 0.4 to 1.5 eV (30% of r²SCAN's gap or more), so the small cell can hold forms that a film wouldn't. They were all three neutral ones whose filled level lay within 0.3 eV of the conduction edge, three of 13 from there to 0.7, and seven of nine at +1 within 0.6, but none of 13 deeper forms. With electrons kept at the defect, 39 levels moved by 0.05 eV (root mean square; 4% of that gap), and 81 formation energies by 0.06, but 20 others, in which more than five atoms move over 0.5 Å, by 0.18 (15%). Where the ionised vacancy barely stays at its site, how far it settles depends on the search. ", "lab_check": "Nothing that this method gives for defects in this film has been checked against measurements. Against six measured amorphous oxides with Sn or Mg, HSE06's gaps were on average 31% too narrow, and HISS's and DD-PBE0's 12 and 15% off (root mean squares). What follows is of the same method in oxides of In, Ga and Zn alone. We found no measured thermodynamic level or formation energy of this defect in an amorphous film, so those and their trends with composition are unchecked. In crystalline ZnO, each method makes the vacancy deep, with no stable +1 charge, as is observed. Its filled level's depth there was 32% (1.0 eV) less than its absorption peak's energy in HSE06, which misses our bar of 0.8 eV, and 9 to 11% less in DD-PBE0 and HISS. With no bar set, 53 neutral vacancies' filled levels in amorphous InGaZnO₄ were compared with the mean optical depths of states in two sorts of transistor, which were put down to vacancies only by comparison with DFT. On average HSE06's were 17 and 31% too shallow, DD-PBE0's 36 and 13% too deep, and HISS's within 15%. HSE06's gap of amorphous InGaZnO₄ is 21% under measured ones, and DD-PBE0's and HISS's are 8 to 9% over.", "cell": {"atoms": "In50 Nb10 O100", "side_Å": 12.75, "film's_density_g/cm³": 6.45}, "site": "cell 1, site 81 (In3), an O that was chosen at random, apart from its cell's others", "that_O_in_the_perfect_film": {"its_metals_(and_how_many_O_each_has)": "In at 2.03 Å (6 O), In at 2.07 Å (6 O), In at 2.18 Å (6 O)", "Bader_charge_e": -1.28, "electron's_potential_energy_over_the_mean_at_O_eV": 0.63, "atoms_within_3.5_Å_xyz": "O 0.00 0.00 0.00; In -1.67 0.42 1.07; In 1.17 1.54 -0.74; In 1.72 -1.33 0.18; O 2.53 0.47 0.85; O -2.33 -1.40 -0.43; O 2.06 -0.02 -1.88; O 0.76 -2.42 -1.41; O -0.21 0.15 2.95; O 0.44 -2.59 1.44; O -2.54 1.69 -0.49; In -0.92 -2.95 -0.26; O 0.90 2.90 0.93; In 0.50 -1.09 -2.99; In 1.67 1.48 2.52; O -0.06 2.59 -2.15; O -1.25 0.01 -3.14; In -2.89 0.17 -1.95"}, "cell's_gap_eV": {"r²SCAN": 1.8, "HSE06": 2.76, "DD-PBE0": 3.39, "HISS": 3.65, "HSE06, relaxed": 2.82}, "calculated_static_permittivity_in_the_correction": 19.2, "charges": [{"charge": "+2", "starting_structures": "28, of which 4 went to another place or bonding", "film's_change": {"furthest_move": "O by 1.41 Å", "move_over_0.5_Å": "2 O and 3 In", "bonds_broken": "6 In–O", "bonds_made": "7 In–O"}, "atoms_within_3.5_Å_xyz": "O -1.23 1.16 -0.49; In 0.92 1.47 -0.79; In -1.75 0.24 1.27; O 2.24 0.32 0.86; O 0.75 -2.16 -1.21; O -2.22 -1.42 -0.21; O 1.91 0.20 -2.05; O -0.31 0.30 2.81; O 0.90 2.83 0.87; In 2.21 -1.72 1.35; In -0.82 -3.00 -0.19; O 0.35 -2.64 1.65; In 0.51 -1.10 -2.97; In -2.70 0.24 -1.85; In 1.59 1.50 2.51; O -1.24 -0.04 -3.24", "formation_energy_eV": {"r²SCAN": 2.83, "HSE06": 3.05, "DD-PBE0": 3.64, "HISS": 4.2, "HSE06, relaxed": 3.11}, "of_which_the_images'_correction_in_r²SCAN_eV": 0.21}, {"charge": "+1", "starting_structures": "3, of which 3 gave electrons to the conduction band", "no_form": "r²SCAN found none here, and the hybrids weren't tried."}, {"charge": "0", "starting_structures": "34, of which 6 gave electrons to the conduction band", "trapped_electrons": {"of_the_highest_filled_level": "In with 5 O has 26% (and gains 0.73 e), In with 5 O has 14% (and gains 0.34 e)", "closest_of_those_metals": "In–In at 2.96 Å, against 3.55 in the perfect film"}, "film's_change": {"furthest_move": "In by 1.32 Å", "move_over_0.5_Å": "3 In", "bonds_broken": "5 In–O", "bonds_made": "4 In–O"}, "atoms_within_3.5_Å_xyz": "In 0.98 1.34 -0.60; In -1.49 0.53 0.83; O 2.38 0.32 0.93; O 0.71 -2.17 -1.26; O -2.28 -1.36 -0.46; O 1.95 0.18 -2.01; O -0.08 0.22 3.03; In -0.87 -2.94 -0.22; O 0.38 -2.64 1.60; In 2.24 -1.71 1.35; In 0.45 -1.02 -2.96; O 0.94 2.88 0.95; O -2.70 1.74 -0.57; O -0.11 2.58 -2.10; O -1.31 0.05 -3.13; In 1.71 1.52 2.56", "trapped_electrons'_Kohn–Sham_level_eV": {"r²SCAN": -0.77, "HSE06": -1.26, "DD-PBE0": -1.88, "HISS": -1.71, "HSE06, relaxed": -1.46}, "formation_energy_eV": {"r²SCAN": 3.03, "HSE06": 2.78, "DD-PBE0": 2.78, "HISS": 3.25, "HSE06, relaxed": 2.78}}], "level_(+2/0)_from_the_conduction_edge_eV": {"r²SCAN": 0.1, "HSE06": -0.14, "DD-PBE0": -0.43, "HISS": -0.47, "HSE06, relaxed": -0.17}, "stable_charge_at_the_conduction_edge,_before_any_hop": {"r²SCAN": "+2", "HSE06": "0", "DD-PBE0": "0", "HISS": "0", "HSE06, relaxed": "0"}, "those_methods_agree_on_it": false, "note_on_the_runs": "A run of rough relaxations has up to four, with the time of all and the steps of the longest.", "run_times": ["rough r²SCAN relaxations of a search, in our DFT code, 34 runs (159 to 160 atoms): 115 to 1,356 s each on 4 vCPUs (AMD EPYC, Intel Xeon).", "relaxations with a learned potential, and not DFT, 2 runs (159 atoms): 4 to 6 s each on one shared H100.", "r²SCAN relaxation and single point, in our DFT code, 3 runs (159 to 160 atoms): 195 to 539 s each on 8 vCPUs (AMD EPYC, Intel Xeon).", "single points in HSE06, DD-PBE0, HISS, with the search for lower states, in our DFT code, 3 runs (159 to 160 atoms): 651 to 1,342 s each on 16 vCPUs (AMD EPYC, Intel Xeon).", "HSE06 relaxation and single point, in our DFT code, 3 runs (159 to 160 atoms): 403 to 558 s each on 16 vCPUs (AMD EPYC).", "the molecule O₂ in each method, in our DFT code (2 atoms): 290 s on 8 vCPUs (AMD EPYC).", "r²SCAN force constants by finite differences, in our DFT code (160 atoms): 245 s on 8 vCPUs (Intel Xeon).", "single points in r²SCAN, HSE06, DD-PBE0, HISS, with the search for lower states, in our DFT code (160 atoms): 2,046 s on 32 vCPUs (AMD EPYC).", "single points in HSE06, with the search for lower states, in our DFT code (160 atoms): 37 s on one H100."]}